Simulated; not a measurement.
{"formula": "IrMoO6", "space_group": "P2_1/c", "property": "vacancy", "of": {"defect": "Mo vacancy", "charge": 0}, "method": {"name": "r²SCAN supercell, relaxed in a fixed cell", "program": "dft", "known_error": "In 25 pure metals the vacancy's energy was 0.3 eV from the measured one on average and up to 1.1 eV off; no alloy or metallic compound was checked, and of magnetic compounds only two oxides, whose O vacancies were 0.3 and 0.9 eV too high."}, "notes": ["The values leave out spin–orbit coupling.", "The remaining notes are on the crystal's structure and ground state.", "Without a U, r²SCAN can turn an insulating oxide or halide with moments into a metal.", "The magnetic orders were compared without spin–orbit coupling, which is strong on Ir, and can change which is lowest.", "r²SCAN can give a metal moments that are too large, or that the real one lacks, and can choose the wrong order."], "caution": "Some of these results are doubtful; see the notes after them.", "structure": {"cell": {"a": 5.203, "b": 5.255, "c": 9.076, "beta": 124.97}, "sites": [["Ir", "2a", 0, 0, 0], ["Mo", "2d", 0.5, 0, 0.5], ["O", "4e", 0.1799, 0.2101, 0.472], ["O", "4e", 0.2625, 0.709, 0.4718], ["O", "4e", 0.3053, 0.0081, 0.2494]], "relaxed_in": "r²SCAN", "starting_structure": "a calculated one from the Alexandria database"}, "values": {"formation_energy_with_its_atom_put_in_its_element_eV": null, "element_as": null, "change_of_net_moment_muB": null}, "ground_state": {"method": "r²SCAN", "program": "dft", "energy_above_hull_meV_per_atom": 123, "magnetic_order": "antiferromagnetic"}, "notes_on_the_results": {"notes": ["Those differ slightly, which adds to the error of any difference between the runs, and can by itself fail a check.", "Its energy isn't settled. Of the 27 atoms over 5.2 Å away, it moves 12 by more than the 0.5 Å that is allowed. The largest such move is O's 0.76 Å, so the supercell may be too small for it, or the crystal unstable. In a supercell of 64 atoms that repeats every 10.4 Å, the calculation gave 12.21 eV for the vacancy, against bcc Mo (space group Im-3m). The vacancy is set against the supercell relaxed without it, which lies 0.17 eV under the undistorted crystal. The cell's net moment changed by 0.26 μB. A lone vacancy's energy in this crystal may be very different, so nothing here counts as a value. A learned potential (PET-OMat) gave DFT its first guess.", "The remaining notes are on the crystal's structure and ground state.", "Spin–orbit coupling takes the ground state's density of states at the Fermi level from 0.15 to 0.21 per eV per atom."]}, "run_times": {"this_property": ["The learned potential PET-OMat, relaxations of a supercell with a vacancy (63 atoms, 1 defect position): 2.5 min on 16 vCPUs (AMD EPYC).", "r²SCAN relaxation in a fixed cell, with its SCF unconverged, 3 runs (63 atoms, 24 k-points, spin-polarised): from 14 min to 24 min (1 step) on 16 vCPUs (Intel Xeon), summing to 53 min.", "r²SCAN relaxation in a fixed cell, 3 runs (63 atoms, 24 k-points, spin-polarised): from 39 min (6 steps) to 3.0 h (19 steps) on 32 vCPUs, summing to 4.4 h.", "r²SCAN single point (16 atoms, 768 k-points, spin-polarised): 5 s on one H100 GPU.", "r²SCAN single point (16 atoms, 96 k-points, spin-polarised): 34 s on 4 vCPUs (Intel Xeon 6975P-C).", "r²SCAN single point, 3 runs (spin-polarised): from 38 s (63 atoms, 24 k-points) to 13 min (63 atoms, 192 k-points) on 16 vCPUs, summing to 23 min.", "r²SCAN relaxation in a fixed cell (64 atoms, 24 k-points, spin-polarised, 7 steps): 3.0 min on 16 vCPUs (Intel Xeon).", "Together these used 162 vCPU-hours and 5 s of an H100.", "Its runs, timed or not, include those on the perfect crystal, but not any shared ones behind its element's energy."]}}